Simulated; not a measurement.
{"formula": "Y8Co", "space_group": "P-62m", "property": "relaxed structure and formation energy", "method": {"name": "r²SCAN", "program": "dft", "known_error": "On magnetic metals in our tests, it missed measured formation enthalpies by 0.08 eV per atom and volumes by 2% on average. Its competing phases and elements may have used any of our builds. Put on one zero, their energies agreed within 0.13 meV per atom in nine of ten, but about one magnetic run in fifty ended in another state."}, "notes": ["A learned potential took the relaxation's first steps, and DFT finished it. No distortion of lower symmetry was looked for, except any that an order of spins or orbitals brings, so the crystal may be unstable against one.", "The hull is built from a list of measured and predicted phases of these elements, in the same method. Most of those were relaxed by a learned potential and then loosely by DFT, which in a few left the potential's cell as it was.", "In our tests the cohesive energies of 22 transition metals missed by 0.4 eV per atom on average, and a compound carries its elements' errors in proportion.", "The states at the Fermi level are averaged over about 0.1 eV.", "A label such as Y1 counts that element's sites, in the structure's order.", "The formation energy is relative to hcp Y (ferromagnetic in r²SCAN, unlike the real metal; the moments lower that metal by about 40 meV per Y atom) and ferromagnetic fcc Co (lower in r²SCAN than its usual form).", "Our list of phases has no other structure of this formula, so none was compared.", "r²SCAN puts the magnetic metals Cr, Fe and Co too low in energy beside many of their compounds, so one that has been made can seem unstable, most of all where that element is among its competing phases. In our tests, the formation energies of CoSb, Co₂P, Zr₂Co, HfCo₂, FeGe, FeSi and Cr₃Si lay about 0.1 to 0.2 eV per atom above measured ones, but those of Pt's alloys with Cr or Fe (CrPt₃, FePt, FePt₃ and Fe₃Pt) lay about as far below.", "r²SCAN can give a metal moments that are too large, or that the real one lacks, and can choose the wrong order."], "caution": "Some of these results are doubtful; see the notes after them.", "structure": {"cell": {"a": 9.253, "c": 3.66}, "sites": [["Y", "2c", "1/3", "2/3", 0], ["Y", "3f", 0.2353, 0, 0], ["Y", "3g", 0.6124, 0, 0.5], ["Co", "1b", 0, 0, 0.5]], "relaxed_in": "r²SCAN", "before_relaxation": {"source": "a calculated one from the Open Quantum Materials Database", "space_group": "P-62m", "cell": {"a": 9.101, "c": 3.673}, "sites": [["Y", "2c", "1/3", "2/3", 0], ["Y", "3f", 0.2339, 0, 0], ["Y", "3g", 0.6138, 0, 0.5], ["Co", "1b", 0, 0, 0.5]]}}, "values": {"formation_energy_eV_per_atom": 0.031, "energy_above_hull_meV_per_atom": 57, "cohesive_energy_eV_per_atom": 4.16, "band_gap_eV": 0.0, "states_at_fermi_level_per_eV_per_atom": 0.68, "unenhanced_sommerfeld_coefficient_mJ_per_K2_per_mol_of_atoms": 1.6, "density_g_per_cm3": 4.71, "volume_Å3_per_atom": 30.15, "magnetic_order": "antiferromagnetic", "kind_of_order_is_decided_in_this_method": true, "net_moment_μB_per_formula_unit": 0.0, "dimensions_of_bonding": 3, "is_polar": false, "nearest_neighbours_Å": {"Y–Co": 2.84, "Y–Y": 3.4}, "neighbours": {"Y1": "11 Y (6 at 3.40, 3 at 3.62 and 2 at 3.66 Å)", "Y2": "2 Co at 2.84 Å (80° apart) and 12 Y at 3.62 to 3.94 Å", "Y3": "12 Y at 3.40 to 3.94 Å and 1 Co at 3.59 Å", "Co": "9 Y (6 at 2.84 and 3 at 3.59 Å)"}, "shortest_distances_of_other_pairs_Å": {"Co–Co": 3.66}, "lowest_mixture_of_other_formulas": [{"formula": "Y", "share_of_atoms": 0.778}, {"formula": "YCo", "space_group": "R-3m", "share_of_atoms": 0.222, "formation_energy_eV_per_atom": -0.116, "structure_is_from": "the Materials Project"}], "energy_above_that_mixture_meV_per_atom": 57}, "notes_on_the_results": {"notes": ["The relaxed crystal is itself among the listed phases, one from OQMD.", "In its magnetic order, a distortion strains the crystal by up to 0.3% and shifts atoms by up to 0.03 Å, which is averaged out in the structure that is given."]}, "run_times": {"relaxation_and_ground_state": ["The learned potential PET-OMat, first guess at the structure, which DFT may not use (9 atoms): 9 s on 4 vCPUs (AMD EPYC).", "r²SCAN single point, 6 runs (9 atoms): from 13 s (275 k-points, light settings) to 73 s (432 k-points, spin-polarised, light settings) on 4 vCPUs (AMD EPYC), summing to 3.7 min.", "r²SCAN single point, 8 runs (spin-polarised): from 29 s (9 atoms, 504 k-points) to 3.8 min (18 atoms, 216 k-points, light settings) on 16 vCPUs (AMD EPYC), summing to 14 min.", "r²SCAN relaxation, 3 runs (spin-polarised): from 29 s (9 atoms, 160 k-points, 5 steps) to 2.6 min (18 atoms, 80 k-points, 5 steps) on 16 vCPUs (AMD EPYC), summing to 4.5 min.", "r²SCAN single point with band energies (18 atoms, 252 k-points, bands at 114 k-points, spin-polarised): 2.7 min on 16 vCPUs (AMD EPYC).", "Together these used 5.8 vCPU-hours."]}}